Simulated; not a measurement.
{"property": "XPS core-level shifts at a defect", "host": "cuprite Cu₂O", "formula": "Cu2O", "space_group": "Pn-3m", "defect": "Cl on a site of O next to a vacancy of Cu", "symbol": "Cl_O–v_Cu(0)", "charge": 0, "series": ["Core-level shifts of Cl in cuprite Cu₂O", "Core-level shifts of the host's atoms around a guest on a site of O next to a vacancy of Cu in cuprite Cu₂O"], "method": "Every value is calculated by DFT, and not measured, in the plane-wave PAW program VASP 6.6.1. The cell has 120 sites, on a lattice from r²SCAN in our DFT code, with one mean-value k-point, a cutoff of 410 eV, a finer grid for the density than usual and the PAW files Cl_GW, Cu and O. The start is the lowest state of this charge in an earlier search of many sites, shapes and spins, in r²SCAN and HSE06. Its relaxation is in the meta-GGA r²SCAN, as a closed shell. That state's bonds, charges and core levels are used to choose at most three atoms, within 5.5 Å of the defect. On that structure, r²SCAN, the screened hybrid HSE06 and the GGA PBEsol give each one's binding energy as the difference of two total energies (ΔSCF), without and with a whole core hole. Its electron leaves the cell, the valence electrons relax, and the atoms and the other core electrons are held. The hole has no spin, and there is no spin–orbit coupling. Such an energy holds a constant of the PAW file, so only its shift is given, from a reference in the same supercell. Our own code aligns each cell with the perfect one by its far atoms' core levels, and takes out the potential of a charged defect's images, as Kumagai and Oba's point charges (Phys. Rev. B 89, 195205) in the crystal's calculated static permittivity. Bader charges are from critic2, with the smooth valence density summed in the whole density's basins, so they can differ from all-electron ones. The warm-ups start from neutral atoms' density, which in a charged cell draws a harmless warning from VASP's mixer (BRMIX).", "definitions": "A positive shift is to a higher binding energy. It's that between two peaks of one sample, with one Fermi level, in the limit of few defects. A defect that moves the Fermi level also moves all the peaks together, which isn't counted. A charged defect's own potential is counted, with no screening by free carriers or by a nearby defect of the other sign. The initial-state part is from the Kohn–Sham core level in the ground state, and the screening part is the rest, which is negative where the electrons screen the hole better than at the reference. The final state is the one that an SCF with a closed shell reached, and there are no satellites, widths or intensities. Few atoms lie beside a dilute defect, so a shift doesn't show that its peak could be seen. A small v is a vacancy.", "lab_check": "This method missed its lab check, whose mark was a mean miss of 25%. On 36 shifts of a host's atom with one or two known bonds changed, r²SCAN's mean miss was 0.63 eV, or 56% of the measured shifts' mean size (59% in HSE06 and 52% in PBEsol). Of the 34 that were measured at 0.3 eV or more, it gave 33 the right sign and 1 almost no shift, but it gave the smaller shift of Si–H in silicon the wrong sign. All are lines of O, C, Si, Ge or As, so no metal's line was checked, and none was measured at a lone defect in a bulk crystal. They are of the same bond at a surface, at an interface or in a film, where its strain, screening and charge differ. Our shift was too large in 13 of the 14 where our defect was charged (mostly O–H), and too small in 15 of the 22 where it was neutral. On 6 shifts between two forms of a guest, mostly in heavily doped or implanted samples, r²SCAN's mean miss was 2.55 eV (89%), with every sign right. Most of that miss is from two shifts in SiO₂ between forms of opposite charge, which it made about 2.5 times too large.", "known_error": "In our tests in r²SCAN, a cell about twice as large moved 35 shifts at 16 charged defects by a mean 0.02 eV (1.5% of their mean size) and at most 0.08, and 12 shifts at 6 neutral ones by a mean 0.04 eV (6%) and at most 0.15, at a deep defect in silicon. A cutoff of 600 eV with harder PAW files for the light elements moved 20 shifts by a mean 0.01 eV (0.7%). Like atoms' core levels in the perfect cells differ by up to 0.04 eV, and mostly by under 0.01, so a shift of under 0.1 eV means little. Searching 61 defects again, with three times the random moves, found a lower state at 7 of their 183 stable charges (4%).", "lines": [{"line": "Cl 2p", "atom": "Cl1", "which": "the defect's own Cl", "neighbours_in_r²SCAN": "3 Cu at 2.15 Å", "Bader_charge_in_r²SCAN_e": -0.51, "against": "the line of Cl_O(+1) in the same crystal", "shift_eV": {"r²SCAN": -1.56, "HSE06": -1.69, "PBEsol": -1.49}, "agreement_between_methods": "The three methods agree on the sign. They span 0.20 eV, or 13% of their mean size.", "parts_in_r²SCAN_eV": {"initial_state": -1.58, "screening": 0.02}, "alignment_and_images_included_in_r²SCAN_eV": -0.55, "reference_sites_in_r²SCAN": [{"neighbours": "4 Cu at 2.13 Å", "Bader_charge_e": -0.55}]}, {"line": "Cu 2p", "atom": "Cu4", "which": "the Cu whose bonds the defect changes most, or one of several such, which is on or near a site of its own, 2.1 Å from the nearest part of the defect", "neighbours_in_r²SCAN": "1 O at 1.85 Å and 1 Cl at 2.15 Å", "Bader_charge_in_r²SCAN_e": 0.5, "against": "the line of Cu in the perfect crystal", "shift_eV": {"r²SCAN": 0.48, "HSE06": 0.56, "PBEsol": 0.44}, "agreement_between_methods": "The three methods agree on the sign. They span 0.12 eV, or 24% of their mean size.", "parts_in_r²SCAN_eV": {"initial_state": 0.23, "screening": 0.25}, "alignment_and_images_included_in_r²SCAN_eV": -0.02, "reference_sites_in_r²SCAN": [{"neighbours": "2 O at 1.84 Å", "Bader_charge_e": 0.55}]}, {"line": "O 1s", "atom": "O2", "which": "the O whose bonds the defect changes most, or one of several such, which is on or near a site of its own, 1.7 Å from the nearest part of the defect", "neighbours_in_r²SCAN": "3 Cu at 1.81 Å", "Bader_charge_in_r²SCAN_e": -1.05, "against": "the line of O in the perfect crystal", "shift_eV": {"r²SCAN": -1.34, "HSE06": -1.45, "PBEsol": -1.29}, "agreement_between_methods": "The three methods agree on the sign. They span 0.16 eV, or 12% of their mean size.", "parts_in_r²SCAN_eV": {"initial_state": -1.18, "screening": -0.16}, "alignment_and_images_included_in_r²SCAN_eV": -0.02, "reference_sites_in_r²SCAN": [{"neighbours": "4 Cu at 1.84 Å", "Bader_charge_e": -1.1}]}], "structure_in_r²SCAN": {"shape": "One Cl lies 0.60 Å from a 4-fold site of O, with 3 Cu at 2.15 Å. A 2-fold site of Cu is empty, 1.24 Å from the Cl.", "largest_force_eV_per_Å": 0.03, "triplet_above_the_closed_shell_at_this_structure_and_k_point_eV": 1.03, "nearest_and_most_shifted_atoms": {"columns": "atom, x, y and z (Å from the defect's middle), Bader charge (e), and initial-state shift (eV; Cl 2p, Cu 2p and O 1s) from its own site in the perfect crystal, or for one of the defect's own atoms from its reference", "rows": ["Cl1 0.359 0.359 0.359 -0.51 -1.58", "O2 -1.328 -1.293 -1.335 -1.05 -1.18", "Cu3 1.764 -0.475 1.751 +0.50 +0.23", "Cu4 1.752 1.752 -0.496 +0.50 +0.23", "Cu5 -0.485 1.753 1.759 +0.50 +0.21", "Cu6 -2.409 -2.393 -0.380 +0.54 -0.15", "Cu7 -0.389 -2.407 -2.416 +0.54 -0.17", "Cu8 -2.434 -0.379 -2.444 +0.54 -0.14", "Cu9 1.812 -0.352 -2.555 +0.57 -0.07", "Cu10 -2.550 -0.355 1.820 +0.57 -0.07", "Cu11 -2.557 1.816 -0.359 +0.57 -0.08", "Cu12 -0.364 1.813 -2.562 +0.57 -0.09", "Cu13 1.823 -2.553 -0.360 +0.57 -0.08", "Cu14 -0.350 -2.554 1.822 +0.57 -0.09", "O15 -1.415 -1.418 2.805 -1.10 +0.03", "O16 -1.425 2.799 -1.426 -1.10 +0.02", "Cu17 1.739 1.745 3.857 +0.55 +0.17", "Cu18 3.859 1.737 1.743 +0.55 +0.16", "Cu19 1.737 3.863 1.740 +0.55 +0.17"]}, "references": {"Cl_O(+1)": "One Cl lies on a 4-fold site of O, with 4 Cu at 2.13 Å."}, "primitive_cell_Å": ["4.2470 0.0000 0.0000", "0.0000 4.2470 0.0000", "0.0000 0.0000 4.2470"], "supercell_matrix": [[-2, 1, 2], [2, -2, 1], [2, 1, 2]], "nearest_image_Å": 12.7}, "run_times": ["r²SCAN relaxation in VASP, with core levels and a triplet's single point, 2 runs (119 to 120 atoms): 814 to 1,338 s each on 16 vCPUs (AMD EPYC, Intel Xeon).", "r²SCAN relaxation of the perfect cell in VASP, with core levels (120 atoms): 454 s on 16 vCPUs (AMD EPYC).", "r²SCAN single point in VASP, and its Bader charges in critic2, 3 runs (119 to 120 atoms): 377 to 484 s each on 16 vCPUs (AMD EPYC, Intel Xeon).", "r²SCAN single points without a core hole and with each, in VASP, from a semilocal warm-up, 4 runs (119 to 120 atoms): 505 to 1,458 s each on 16 vCPUs (AMD EPYC).", "HSE06 single point without a core hole, in VASP, from a semilocal warm-up, 3 runs (119 to 120 atoms): 1,612 to 2,066 s each on 16 vCPUs (AMD EPYC, Intel Xeon).", "HSE06 single point with a core hole, in VASP, from a semilocal warm-up, 6 runs (119 to 120 atoms): 1,105 to 2,310 s each on 16 vCPUs (AMD EPYC, Intel Xeon).", "PBEsol single points without a core hole and with each, in VASP, from a semilocal warm-up, 4 runs (119 to 120 atoms): 308 to 712 s each on 16 vCPUs (AMD EPYC).", "PBEsol single point without a core hole, in VASP, from a semilocal warm-up (120 atoms): 175 s on 16 vCPUs (AMD EPYC)."]}